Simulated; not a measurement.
{"formula": "RbBi2", "space_group": "Fd-3m", "property": "sound speeds, the Debye temperature, and rough estimates of the thermal conductivity", "method": {"name": "Christoffel's equation for sound, starting from the crystal as relaxed in LDA", "program": "dft", "run_in": "LDA", "by_quantity": ["Debye temperature, longitudinal speed of sound, transverse speed of sound: LDA, from the elastic constants"], "in_general": "The elastic constants, from strained cells in the ground state's own method, give the speeds and the Debye temperature. Cahill's model gives the conductivity of a glass, and Slack's formula a rough one for the crystal, with no scattering calculated and the anharmonicity guessed from Poisson's ratio. In our test on 51 measured crystals, with r²SCAN's elastic constants, Slack's was typically off by a factor of 2.6, either way. The ground state's own program gives the stresses. Our own scripts fit the elastic constants to them, and apply the published formulas."}, "values": {"longitudinal_sound_speed_of_a_polycrystal_in_km/s": 2.55, "shear_sound_speed_of_a_polycrystal_in_km/s": 1.19, "Debye_mean_of_the_sound_speeds_in_km/s": 1.34, "highest_sound_speed_in_any_direction_in_km/s": 2.55, "lowest_sound_speed_in_any_direction_in_km/s": 1.19, "acoustic_impedance_of_a_polycrystal_in_MRayl": 20.7, "Debye_temperature_from_the_elastic_constants_in_K": 123, "least_lattice_thermal_conductivity_at_300_K_by_Cahill's_model_in_W/(m_K)": 0.26, "lattice_thermal_conductivity_at_300_K_by_Slack's_formula_in_W/(m_K)": null}, "structure": {"origin_choice": 2, "cell": {"a": 9.376}, "sites": [["Rb", "8a", 0.125, 0.125, 0.125], ["Bi", "16d", 0.5, 0.5, 0.5]], "relaxed_in": "LDA", "starting_structure": "a calculated one from the Materials Project"}, "notes_on_the_results": {"notes": ["Sound, from the elastic constants by the DFT code's LDA: in a polycrystal 2.55 km/s lengthwise and 1.19 in shear, from a bulk modulus of 37.5 GPa, a shear modulus of 11.5 GPa and a density of 8.11 g/cm³. Its acoustic impedance is 20.7 MRayl.", "The three waves' speeds in km/s are 2.55, 1.19 and 1.19 along a. Over all directions they range from 1.19 to 2.55.", "Debye temperature: 123 K, from a mean speed of 1.34 km/s, which is over the single crystal's directions and weights the slowest waves most.", "Cahill's model gives 0.26 W/(m K) at 300 K for the conductivity that its lattice would have as a glass, which is roughly the least that it could have.", "In LDA it is a metal, whose electrons carry and scatter heat, so Slack's estimate is left out."]}, "run_times": {"this_calculation": ["LDA relaxation in a fixed cell for the elastic constants, 2 runs (6 atoms, 10×10×10 k-mesh, 3 steps): 15 to 22 s each on 16 vCPUs."]}}